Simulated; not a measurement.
{"formula": "Ba3SrSn4O12", "space_group": "Pmmm", "property": "phonon spectrum", "method": {"name": "harmonic phonons by finite displacements in r²SCAN", "program": "Our DFT code for the forces and phonopy 4.13 for the interpolation, with our own scripts for the force constants and sums", "known_error": "In our tests of r²SCAN, 11 of 136 crystals with a measured structure had an imaginary mode, and in 7 crystals whose lowest mode was at 20i to 73i cm⁻¹, VASP's lay within 9 cm⁻¹ of it."}, "notes": ["The force constants are from frozen waves at 8 distinct wavevectors, on a superlattice that is at least 8 Å across.", "The LO–TO splitting is from Born charges and ε∞ found by perturbation theory in our DFT code with r²SCAN.", "The zone's boundary is listed only where a wave doubles the cell.", "The dispersion's lines are in the reciprocal axes of the conventional cell, and run from Γ up to the wave that doubles the primitive cell. A point with * is interpolated, which is least sure for the lowest branches, and can make a real mode imaginary. At ζ = 0 the longitudinal modes have their shift for that direction. On a superlattice under 10 Å across, a low mode with * can be off by half or more, as one was in our test of HfVGe.", "A negative frequency is an imaginary one.", "Wavevectors q are in the reciprocal axes of the conventional cell.", "The values leave out spin–orbit coupling.", "The remaining notes are on the crystal's structure and ground state.", "The gap of an oxide of Zn, Cd, In or tetravalent Sn in r²SCAN is often half the real one."], "caution": "Some of these results are doubtful; see the notes after them.", "values": {"has_imaginary_modes": true, "most_imaginary_frequency_cm-1": -86, "most_imaginary_at": "q = (1/2, 0, 0)", "highest_frequency_cm-1": 782, "optical_frequencies_at_gamma_cm-1": [31, 70, 71, 85, 85, 91, 95, 98, 115, 120, 120, 122, 127, 136, 138, 155, 160, 160, 179, 186, 187, 203, 212, 215, 221, 226, 228, 239, 244, 245, 247, 247, 247, 258, 268, 270, 271, 281, 281, 285, 324, 324, 393, 403, 404, 492, 578, 584, 634, 636, 641, 641, 645, 645, 729, 745, 764], "frequencies_at_zone_boundary_cm-1": {"q = (1/2, 0, 0)": [-86, -65, -58, 79, 87, 96, 96, 100, 102, 106, 110, 114, 116, 117, 124, 126, 135, 139, 140, 145, 153, 155, 168, 221, 222, 224, 239, 243, 248, 248, 250, 253, 255, 271, 276, 276, 276, 279, 311, 325, 325, 326, 348, 348, 350, 383, 394, 416, 489, 492, 542, 547, 578, 584, 639, 647, 708, 755, 763, 781], "q = (1/2, 0, 1/2)": [-80, 38, 53, 80, 83, 89, 93, 95, 99, 101, 107, 109, 111, 115, 115, 116, 117, 118, 141, 148, 170, 173, 193, 197, 203, 207, 241, 248, 258, 259, 260, 264, 265, 265, 268, 277, 278, 288, 294, 297, 338, 341, 344, 347, 358, 365, 405, 412, 500, 510, 512, 536, 596, 602, 612, 643, 732, 738, 765, 782], "q = (1/2, 1/2, 0)": [-65, 77, 81, 85, 86, 97, 98, 100, 101, 105, 105, 109, 109, 111, 115, 144, 148, 149, 153, 160, 160, 166, 214, 220, 222, 222, 223, 226, 242, 243, 250, 264, 267, 273, 278, 278, 311, 314, 318, 319, 323, 325, 329, 341, 381, 393, 394, 399, 493, 495, 545, 546, 576, 585, 643, 645, 745, 752, 765, 768], "q = (1/2, 1/2, 1/2)": [-63, 77, 85, 86, 87, 91, 96, 99, 104, 104, 105, 108, 109, 109, 110, 126, 164, 167, 174, 175, 184, 189, 194, 194, 195, 204, 206, 209, 258, 260, 262, 268, 270, 271, 278, 279, 309, 313, 318, 318, 323, 326, 329, 339, 382, 393, 395, 397, 501, 510, 517, 523, 602, 617, 626, 630, 746, 756, 762, 767], "q = (0, 0, 1/2)": [46, 50, 51, 52, 67, 76, 76, 85, 89, 95, 103, 109, 110, 121, 121, 132, 144, 147, 150, 151, 152, 153, 194, 211, 215, 216, 217, 218, 222, 232, 238, 244, 244, 245, 254, 255, 256, 259, 267, 270, 303, 307, 314, 315, 394, 395, 400, 403, 513, 537, 610, 636, 640, 641, 642, 645, 719, 729, 755, 763], "q = (0, 1/2, 0)": [70, 82, 82, 85, 91, 91, 92, 97, 116, 118, 121, 125, 125, 131, 134, 138, 140, 146, 147, 152, 178, 187, 192, 198, 220, 226, 234, 235, 237, 241, 247, 248, 248, 250, 255, 258, 258, 259, 260, 261, 279, 281, 282, 286, 400, 404, 416, 418, 576, 583, 637, 640, 640, 641, 641, 644, 699, 710, 746, 750], "q = (0, 1/2, 1/2)": [70, 87, 87, 87, 90, 90, 91, 91, 120, 122, 124, 126, 129, 130, 131, 135, 138, 146, 158, 159, 176, 190, 203, 204, 213, 219, 226, 228, 234, 235, 241, 241, 247, 255, 258, 259, 260, 266, 267, 270, 272, 278, 283, 285, 403, 411, 411, 412, 593, 607, 615, 622, 637, 641, 641, 644, 709, 724, 736, 745]}, "dispersion_cm-1": {"(ζ, 0, 0)": {"ζ = 0": [0, 0, 0, 31, 70, 77, 85, 85, 91, 95, 98, 115, 120, 120, 127, 133, 136, 149, 155, 160, 160, 179, 186, 187, 203, 212, 215, 221, 226, 227, 239, 245, 247, 247, 247, 256, 268, 270, 271, 281, 281, 285, 324, 324, 390, 393, 403, 404, 492, 578, 584, 634, 639, 641, 645, 645, 729, 732, 745, 764], "ζ = 1/4*": [-38, 63, 67, 76, 87, 94, 96, 100, 101, 102, 106, 108, 112, 117, 125, 129, 136, 148, 154, 155, 165, 174, 176, 186, 206, 208, 221, 232, 232, 234, 240, 242, 242, 245, 250, 252, 269, 270, 309, 309, 311, 315, 342, 343, 372, 389, 394, 401, 490, 562, 578, 583, 584, 587, 638, 646, 721, 752, 762, 779], "ζ = 1/2": [-86, -65, -58, 79, 87, 96, 96, 100, 102, 106, 110, 114, 116, 117, 124, 126, 135, 139, 140, 145, 153, 155, 168, 221, 222, 224, 239, 243, 248, 248, 250, 253, 255, 271, 276, 276, 276, 279, 311, 325, 325, 326, 348, 348, 350, 383, 394, 416, 489, 492, 542, 547, 578, 584, 639, 647, 708, 755, 763, 781]}, "(0, ζ, 0)": {"ζ = 0": [0, 0, 0, 31, 71, 77, 85, 85, 91, 97, 98, 115, 120, 122, 127, 136, 137, 138, 158, 160, 160, 179, 186, 187, 203, 212, 215, 221, 226, 228, 239, 244, 245, 247, 247, 258, 268, 270, 271, 281, 281, 285, 324, 324, 391, 393, 403, 404, 492, 583, 584, 634, 636, 641, 641, 645, 729, 734, 745, 764], "ζ = 1/4*": [51, 51, 73, 86, 87, 89, 90, 93, 93, 100, 106, 123, 124, 125, 132, 134, 136, 137, 152, 154, 156, 198, 199, 204, 205, 216, 221, 222, 226, 240, 242, 244, 246, 250, 255, 255, 258, 265, 266, 269, 277, 281, 311, 311, 396, 399, 409, 411, 522, 610, 610, 622, 636, 641, 641, 645, 717, 729, 739, 758], "ζ = 1/2": [70, 82, 82, 85, 91, 91, 92, 97, 116, 118, 121, 125, 125, 131, 134, 138, 140, 146, 147, 152, 178, 187, 192, 198, 220, 226, 234, 235, 237, 241, 247, 248, 248, 250, 255, 258, 258, 259, 260, 261, 279, 281, 282, 286, 400, 404, 416, 418, 576, 583, 637, 640, 640, 641, 641, 644, 699, 710, 746, 750]}, "(0, 0, ζ)": {"ζ = 0": [0, 0, 0, 31, 70, 71, 85, 85, 91, 95, 101, 118, 120, 120, 122, 136, 138, 148, 155, 160, 160, 179, 186, 187, 203, 212, 215, 221, 227, 227, 239, 244, 245, 247, 247, 258, 268, 270, 271, 281, 281, 284, 324, 324, 390, 393, 403, 404, 492, 578, 584, 636, 641, 641, 645, 645, 719, 729, 755, 764], "ζ = 1/4*": [26, 27, 46, 48, 67, 67, 79, 80, 93, 99, 104, 113, 115, 121, 121, 133, 145, 148, 150, 153, 158, 161, 190, 203, 208, 215, 216, 220, 225, 229, 235, 244, 245, 249, 251, 259, 259, 267, 268, 270, 295, 296, 320, 321, 391, 394, 402, 403, 500, 556, 601, 636, 640, 642, 643, 645, 719, 729, 755, 764], "ζ = 1/2": [46, 50, 51, 52, 67, 76, 76, 85, 89, 95, 103, 109, 110, 121, 121, 132, 144, 147, 150, 151, 152, 153, 194, 211, 215, 216, 217, 218, 222, 232, 238, 244, 244, 245, 254, 255, 256, 259, 267, 270, 303, 307, 314, 315, 394, 395, 400, 403, 513, 537, 610, 636, 640, 641, 642, 645, 719, 729, 755, 763]}}, "density_of_states": {"bin_width_cm-1": 40, "percent_of_modes": [0, 4, 17, 10, 8, 8, 15, 6, 4, 4, 2, 0, 1, 2, 3, 5, 1, 0, 4, 2], "percent_imaginary": 0.6}, "mean_frequency_cm-1": null, "zero_point_energy_meV_per_atom": null, "vibrational_entropy_J_per_K_mol_atoms": null, "isochoric_heat_capacity_J_per_K_mol_atoms": null}, "structure": {"cell": {"a": 4.112, "b": 5.82, "c": 11.631}, "sites": [["Ba", "1a", 0, 0, 0], ["Ba", "2r", 0, 0.5, 0.2518], ["Sr", "1c", 0, 0, 0.5], ["Sn", "1f", 0.5, 0.5, 0], ["Sn", "1h", 0.5, 0.5, 0.5], ["Sn", "2s", 0.5, 0, 0.2521], ["O", "1e", 0, 0.5, 0], ["O", "1g", 0, 0.5, 0.5], ["O", "2q", 0, 0, 0.2552], ["O", "4v", 0.5, 0.2458, 0.378], ["O", "4v", 0.5, 0.2498, 0.1258]], "relaxed_in": "r²SCAN", "starting_structure": "a calculated one from the Materials Project"}, "ground_state": {"method": "r²SCAN", "program": "our DFT code", "energy_above_hull_meV_per_atom": 10, "magnetic_order": "none"}, "notes_on_the_results": {"notes": ["There are imaginary modes at 4 of the 8 wavevectors that were calculated. The lowest calculated mode is 86i cm⁻¹ at q = (1/2, 0, 0). It has 99% of its kinetic energy on O. O moves furthest. So the crystal would distort at 0 K, unless zero-point motion prevents it. Heat can make such a structure stable, which harmonic phonons can't show.", "The optical frequencies at Γ are without the shift of the longitudinal modes, which takes none above the highest.", "The sums over the modes don't count as values, since they need every mode to be real. With every imaginary mode, which is 0.6% of all, taken as a real one of the same size, the sums over the zone give a mean frequency of 291 cm⁻¹, a zero-point energy of 54.2 meV per atom, and at 298 K an entropy of 24.8 and a heat capacity of 20.6 J/(K·mol of atoms). The lowest gap in the spectrum runs from 418 to 489 cm⁻¹."]}, "run_times": {"this_property": ["Our DFT code, r²SCAN single point (20 atoms, 96 k-points): 25 s on 4 vCPUs (AMD EPYC).", "Our DFT code, r²SCAN single point, 97 runs: from 11 s (20 atoms, 96 k-points) to 31 s (40 atoms, 48 k-points) on 16 vCPUs (AMD EPYC), summing to 36 min.", "Our DFT code, r²SCAN DFPT permittivity and Born charges with their ground state (20 atoms, 60 k-points, further k-points of its own for the field's response): 60 s on 16 vCPUs (AMD EPYC).", "phonopy, phonon spectrum and thermal properties from given force constants (20 atoms): 8 s on 4 vCPUs (Intel Xeon).", "phonopy, phonon density of states from given force constants (20 atoms): 2 s on 4 vCPUs (Intel Xeon).", "phonopy, phonon dispersion from given force constants (20 atoms): 2 s on 4 vCPUs (Intel Xeon).", "Together these used 9.8 vCPU-hours."]}}